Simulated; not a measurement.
{"formula": "TeO2", "space_group": "P4_12_12", "property": "relaxed structure and ground state", "method": {"name": "SCAN", "program": "VASP 6.6.1", "in_general": "The crystal is relaxed with density functional theory in VASP, a plane-wave PAW code, using SCAN, a meta-GGA functional, with spin. DFT starts from a learned potential's guess (PET-MAD or PET-OMat) where that lies near the starting structure, and from the starting structure too where the guess goes far. A few collinear magnetic orders are tried wherever a moment survives, and the relaxation keeps the starting symmetry unless such an order lowers it. All this is at 0 K, for perfectly ordered crystals, without zero-point energy, spin–orbit coupling, a Hubbard U or long-range dispersion forces. VASP gives the energies, forces and stresses, and our own optimiser moves the atoms and the cell, with the stress corrected for the finite cutoff."}, "values": {"volume_Å3_per_atom": 14.85, "density_g_per_cm3": 5.95, "formation_energy_eV_per_atom": -1.092, "band_gap_eV": 3.3, "least_direct_gap_eV": 3.37, "magnetic_order": "none"}, "structure": {"cell": {"a": 4.832, "c": 7.636}, "sites": [["Te", "4a", 0.027, 0.027, 0], ["O", "8b", 0.1383, 0.2607, 0.1852]], "relaxed_in": "SCAN", "starting_structure": "a measured one from the Crystallography Open Database", "before_relaxation": {"space_group": "P4_12_12", "cell": {"a": 4.808, "c": 7.612}, "sites": [["Te", "4a", 0.0268, 0.0268, 0], ["O", "8b", 0.1386, 0.2576, 0.1862]]}}, "measured": ["Measured at an unlisted temperature: a = 4.808 Å and c = 7.612 Å (Journal of Physics C 21, 4611, 1988; COD 1530871). The relaxed volume is 1.3% larger. In the measured cell, the relaxed fractional coordinates put every atom within 0.02 Å of its measured place."], "notes_on_the_results": {"notes": ["Relaxed TeO₂: space group P4_12_12, 12 atoms in the primitive cell, 14.85 Å³ per atom, 5.95 g/cm³", "Neighbours: Te has 4 O (2 at 1.89 and 2 at 2.13 Å, the nearest two 103° apart). O has 2 Te at 1.89 and 2.13 Å (139° apart).", "Formation energy: −1.092 eV per atom, from trigonal Te (space group P3_121) and O₂ molecules.", "Magnetism: no moments survive from a start with parallel spins.", "Band gap (SCAN): 3.30 eV, indirect, from a point near k = (0.36, 0, 0) to a point near k = (0.24, 0.24, 0). The least direct gap is 3.37 eV, at a point near k = (0.24, 0.24, 0). Here k is in the reciprocal axes of the conventional cell."]}, "run_times": {"this_calculation": ["VASP, SCAN single point, 2 runs (12 atoms): 1.9 min (108 k-points) and 2.4 min (36 k-points, spin-polarised, light settings) on 4 vCPUs (AMD EPYC).", "The learned potential PET-OMat, finite-difference Hessian to precondition DFT's relaxation (12 atoms): 8 s on 4 vCPUs (AMD EPYC).", "VASP, SCAN relaxation (12 atoms, 36 k-points, 3 steps): 3.3 min on 4 vCPUs (AMD EPYC).", "VASP, SCAN single point with band energies (12 atoms, 75 k-points, bands at 110 k-points): 7.9 min on 4 vCPUs (AMD EPYC).", "Together these used 63 vCPU-minutes."]}}